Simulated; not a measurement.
{"formula": "Ba2MgAu4In3", "space_group": "P-4m2", "property": "Bader charges", "method": {"name": "r²SCAN, with Bader's analysis of the density", "program": "our DFT code", "known_error": "In our tests on over 100 crystals, our DFT code's and VASP's mean charges of an element differed by 0.01 e in the median, and by about 0.3 e at most, in perchlorates, where our DFT code's match a calculation with all the electrons."}, "notes": ["Sites are numbered by element in the order of the structure's list, and are given only where an element's atoms differ by 0.05 e or more.", "A Bader charge is not an oxidation state: in a salt it's usually smaller, and in an alloy it also counts how the atoms share the space.", "Our own script averages the atoms' charges, and gives any maximum of the density on a bond between two like atoms of a non-metal or metalloid to those atoms.", "Electrons between the atoms, as in an electride, count as an atom's unless the density has a maximum there.", "The values leave out spin–orbit coupling."], "values": {"mean_charges_e": {"Ba": 1.32, "Mg": 1.44, "Au": -1.28, "In": 0.35}, "charges_of_unlike_sites_e": {"Au1": -0.91, "Au2": -0.92, "Au3": -1.64, "In1": 0.24, "In2": 0.4}, "mean_basin_volumes_Å3": {"Ba": 27.8, "Mg": 8.5, "Au": 32.3, "In": 22.9}}, "structure": {"cell": {"a": 4.929, "c": 10.785}, "sites": [["Ba", "2g", 0, 0.5, 0.2587], ["Mg", "1a", 0, 0, 0], ["Au", "1c", 0.5, 0.5, 0.5], ["Au", "1d", 0, 0, 0.5], ["Au", "2g", 0, 0.5, 0.8785], ["In", "1b", 0.5, 0.5, 0], ["In", "2g", 0, 0.5, 0.6228]], "relaxed_in": "r²SCAN", "starting_structure": "a calculated one from the Alexandria database"}, "ground_state": {"method": "r²SCAN", "program": "our DFT code", "energy_above_hull_meV_per_atom": 31, "magnetic_order": "none"}, "run_times": {"this_property": ["Our DFT code, r²SCAN single point with Bader charges (10 atoms, 384 k-points): 55 s on 4 vCPUs (AMD EPYC)."]}}